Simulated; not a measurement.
{"formula": "SrZn2InAl", "space_group": "I4mm", "property": "Bader charges", "method": {"name": "r²SCAN, with Bader's analysis of the density", "program": "our DFT code", "known_error": "In our tests on over 100 crystals, our DFT code's and VASP's mean charges of an element differed by 0.01 e in the median, and by about 0.3 e at most, in perchlorates, where our DFT code's match a calculation with all the electrons."}, "notes": ["A Bader charge is not an oxidation state: in a salt it's usually smaller, and in an alloy it also counts how the atoms share the space.", "Our own script averages the atoms' charges, and gives any maximum of the density on a bond between two like atoms of a non-metal or metalloid to those atoms.", "Electrons between the atoms, as in an electride, count as an atom's unless the density has a maximum there."], "structure": {"cell": {"a": 4.488, "c": 11.191}, "sites": [["Sr", "2a", 0, 0, 0], ["Zn", "4b", 0, 0.5, 0.2373], ["In", "2a", 0, 0, 0.3772], ["Al", "2a", 0, 0, 0.6231]], "relaxed_in": "r²SCAN", "starting_structure": "a calculated one from the Open Quantum Materials Database"}, "values": {"mean_charges_e": {"Sr": 1.36, "Zn": -0.57, "In": -0.7, "Al": 0.48}, "mean_basin_volumes_Å3": {"Sr": 20.1, "Zn": 22.3, "In": 30.1, "Al": 17.9}}, "ground_state": {"method": "r²SCAN", "program": "our DFT code", "energy_above_hull_meV_per_atom": 78, "magnetic_order": "none"}, "run_times": {"this_property": ["Our DFT code, r²SCAN single point with Bader charges (5 atoms, 864 k-points): 16 s on 4 vCPUs (AMD EPYC)."]}}